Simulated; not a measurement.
{"formula": "Cu5In", "space_group": "Cmmm", "property": "Bader charges", "method": {"name": "r²SCAN, with Bader's analysis of the density", "program": "our DFT code", "known_error": "In our tests on over 100 crystals, our DFT code's and VASP's mean charges of an element differed by 0.01 e in the median, and by about 0.3 e at most, in perchlorates, where our DFT code's match a calculation with all the electrons."}, "notes": ["Sites are numbered by element in the order of the structure's list, and are given only where an element's atoms differ by 0.05 e or more.", "A Bader charge is not an oxidation state: in a salt it's usually smaller, and in an alloy it also counts how the atoms share the space.", "Our own script averages the atoms' charges, and gives any maximum of the density on a bond between two like atoms of a non-metal or metalloid to those atoms.", "Electrons between the atoms, as in an electride, count as an atom's unless the density has a maximum there."], "caution": "The crystal's structure or ground state is in some doubt; see the notes after the results.", "values": {"mean_charges_e": {"Cu": -0.08, "In": 0.38}, "charges_of_unlike_sites_e": {"Cu1": -0.12, "Cu2": -0.07, "Cu3": -0.07}, "mean_basin_volumes_Å3": {"Cu": 12.5, "In": 15.8}}, "structure": {"cell": {"a": 3.812, "b": 10.857, "c": 3.78}, "sites": [["Cu", "2a", 0, 0, 0], ["Cu", "4i", 0, 0.3248, 0], ["Cu", "4j", 0, 0.1737, 0.5], ["In", "2c", 0.5, 0, 0.5]], "relaxed_in": "r²SCAN", "starting_structure": "a calculated one from the Alexandria database"}, "ground_state": {"method": "r²SCAN", "program": "our DFT code", "energy_above_hull_meV_per_atom": 41, "magnetic_order": "none"}, "notes_on_the_results": {"notes": ["The remaining notes are on the crystal's structure and ground state.", "Another structure of this formula, one from Alexandria in space group P-62m, lies 7 meV per atom below the crystal."]}, "run_times": {"this_property": ["Our DFT code, r²SCAN single point with Bader charges (6 atoms, 1,200 k-points): 52 s on 4 vCPUs (Intel Xeon)."]}}